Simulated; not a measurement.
{"property": "core-level binding energies and their shifts (XPS)", "surface": "hydroxylated wurtzite ZnO(0001), with 5.6 bridging OH per nm²", "species": "BF3 (boron trifluoride), adsorbed whole. Its B is bonded to 1 O of the surface; 2 of its F are each bonded to 1 Zn of the surface. Within the slab 4 Zn–O bonds opened.", "structure_from": "r²SCAN+rVV10 in our DFT code relaxed it, after a search with a learned potential. It's the lowest structure found in which the adsorbate stays whole, and its reactions, which may lead lower, weren't searched for. In that functional it lies at -2.43 eV from the clean slab and the free adsorbate.", "series": ["Core levels after adsorption of the compounds MF3 on hydroxylated wurtzite ZnO(0001), with 5.6 bridging OH per nm², changing the central atom M", "Core levels after adsorption of BF3 on hydroxylated (0001) faces of semiconductors, changing the compound", "Core levels after adsorption of BF3 on hydroxylated crystalline oxides, changing the oxide"], "slab": "The slab was cut from the bulk crystal, with 4 bilayers, of which the lowest 2 are held. It has one OH for every two top Zn, at places that were sought with the learned potential PET-MAD and ranked in r²SCAN+rVV10. Its back has H on half of the O, which fills its bands. Here its cell has 12 H, 54 O, 48 Zn, B and 3 F in all, on 1.08 nm², which makes 0.92 of the added species per nm². The slab is undoped, so the field of the crystal's spontaneous polarisation isn't screened by carriers.", "definition": "A binding energy is the energy that takes one electron out of that atom's core shell, with the other electrons relaxed and the nuclei held, as in the main line of an X-ray photoelectron spectrum (XPS). It counts from the clean face's vacuum level, with the substrate's own lines held where they are on the clean face, as spectra are aligned in practice. A measured spectrum counts from the sample's Fermi level, and so lies several eV lower, so it's the distances between the lines here, the substrate's included, that compare with one. A shift is this line less the other, so that a positive one is a higher binding energy. Its initial-state part is the change in the depth of the shell's Kohn–Sham level without a hole, and its final-state part is the rest, which is negative where the hole is better screened. Satellites, multiplets and vibrations are left out.", "method": "Plane-wave PAW DFT in VASP 6.6.1, in r²SCAN, HSE06 and PBEsol, all on that one structure, with a cutoff of 450 eV, real-space projectors, Gaussian smearing of 0.05 eV, the Γ point, and the Coulomb kernel cut off across the vacuum. The PAW files are H, O, Zn, B and F. Each energy is the difference of two self-consistent total energies, with and without the hole (ΔSCF). The hole is spherical and has no spin, and the rest of the core is frozen. The runs have no spin. The electron leaves the slab. Our own classical correction turns the thin slab, with a hole in every cell, into a thick solid with one hole. It treats the hole as a charge in a layered dielectric (after Komsa and Pasquarello, Phys. Rev. Lett. 110, 095505, 2013), whose permittivity is the slab's own answer to a field in r²SCAN. With a hole the bands' fillings are held, with few or no empty bands, so VASP's warnings of too few bands and of their order are expected. The energy is minimised until a step gains under 3 meV, or for at most 16 steps (twice, if those still gain over 30), in PBEsol from the ground state's orbitals, and then in each other functional from the last one's. That aims at the state which grows out of the ground state, though where the hole pulls an empty level down, electrons can drift into it. Charges are Bader's, from critic2, and count the hole's own. They're only a rough guide to a shift, since a hole makes its atom's basin swell, and the border between two atoms of one element moves easily. So a species' gain of Bader electrons overstates what the hole draws from the slab, most of all where its atom is bonded to the surface. A bond here is a distance within about 0.4 Å of the sum of two covalent radii.", "scale": "The calculation gives only differences, so each functional is made to match one measured line of each element, which no shift depends on: B 1s at 199.98 eV in BCl3 gas (as given by Beach, 1985); F 1s at 694.31 eV in HF gas (as given by Beach, 1985); Zn 2p3/2 at 1021.8 eV from the Fermi level in zinc (as given by the X-Ray Data Booklet), with HSE06 made to match r²SCAN on ZnMe2 gas instead; O 1s at 539.9 eV in H2O gas (as given by Ozaki et al., 2016). ", "known_errors": "Our lab check was on OH, water and small molecules on oxides, half of them on TiO₂. r²SCAN missed 14 measured shifts between two lines of one element in one sample by 0.30 eV on average, or 11% of their mean size (HSE06 by 0.31 eV and PBEsol by 0.29 eV), and by 1.1 at most, and had the right sign in 14 of the 14 of 0.2 eV or more. It missed 4 distances between lines of unlike elements by 0.34 eV on average, or 0.16% (HSE06 by 0.26 eV and PBEsol by 0.53 eV), and by 0.5 at most. That met our own marks. It had no case like this one, with such a species on this sort of substrate, so these values' errors may be larger. The scale of Zn is set in a metallic crystal, and carries over to other materials less well. On such scales r²SCAN's binding energies of gases were off from measurements by -0.1 to +0.1 eV for Sn, -1.2 to -0.3 eV for Ti, -1.1 to -0.3 eV for Cr, +0.3 to +0.4 eV for Fe and +0.2 to +0.9 eV for Co (at most 0.3%), and no other element was tested. A distance between such a line and another element's has that error too, and shifts between like compounds should be surer. On the molecules by which we chose the PAW files, r²SCAN's shifts differed on average from those of all-electron PySCF, whose whole core relaxes, by 0.10 eV for B (3%; 5 molecules; 0.12 eV in the final-state part alone), 0.03 eV for F (3%; 8 molecules; 0.01 eV in the final-state part alone), 0.14 eV for Zn (6%; 3 molecules; 0.29 eV in the final-state part alone) and 0.03 eV for O (2%; 8 molecules; 0.05 eV in the final-state part alone). In tests on a few insulators and semiconductors, a line moved by 0.03 eV on average and 0.16 at most with the holes twice as far apart, at the same coverage (21 holes, in PBEsol); by 0.03 eV on average and 0.10 at most with a thicker slab (9 holes, in PBEsol); by 0.01 eV on average and 0.08 at most with a finer k-mesh (15 holes, in PBEsol); by 0.03 eV on average and 0.13 at most with a cutoff of 600 eV and exact projectors (9 holes, in r²SCAN). Between our thin slabs of one compound, the distance of the substrate's own lines from each other varies by up to about 0.4 eV (0.7 in SrTiO₃). No shift of a surface species from a free molecule was checked against measurements, and such a one also has the error of the face's vacuum level. The lines are for this coverage, and include the field of the species in the other cells. In three PBEsol tests outside metals, a quarter of the coverage moved a line by 0.14 to 0.37 eV, or 14 to 27% of the species' change to the vacuum level. A line also depends on its structure: bonds 0.02 Å shorter moved one molecule's Hf 4f by 0.22 eV.", "not_calculated": "The lines of 1 further sort of atom in or beside the species.", "substrate": {"about": "Its own lines are of a hole on one atom near the clean slab's middle, which is only 5 Å under its outermost atoms, moved by their initial-state shifts to the mean of that element's atoms there.", "doubt": "This polar slab has a field of its own, which tilted the inner levels by about 0.14 eV a bilayer in a PBEsol test of one ending. That lowers the top's lines against the substrate's own by roughly 0.2 eV, which isn't taken out, and can be most of a shift.", "binding_energy_eV": {"Zn 2p3/2": {"r²SCAN": 1024.07, "HSE06": 1024.06, "PBEsol": 1024.09}, "O 1s": {"r²SCAN": 533.28, "HSE06": 533.11, "PBEsol": 533.52}}, "standard_deviation_of_those_atoms'_levels_in_r²SCAN_eV": {"Zn": 0.13, "O": 0.07}, "electronic_permittivity_in_the_slab's_middle_in_r²SCAN": 4.5, "change_of_the_vacuum_level_from_the_clean_face's_in_r²SCAN_eV": 1.72}, "lines": [{"line": "B 1s", "atom": "B1", "which_is": "B in BF3, bonded to 3 F, and to O of the surface", "atoms_like_it_with_itself": 1, "bond_lengths_ang": {"F": [1.36, 1.44, 1.48], "surface O": [1.43]}, "height_over_the_clean_face's_outermost_heavy_atom_ang": 1.2, "binding_energy_eV": {"r²SCAN": 197.23, "HSE06": 197.12, "PBEsol": 197.12}, "shifts": [{"from": "free BF3's B bonded to 3 F", "eV": {"r²SCAN": -5.68, "HSE06": -5.74, "PBEsol": -5.63}, "initial-state_part_in_r²SCAN_eV": -3.19, "final-state_part_in_r²SCAN_eV": -2.49}], "in_r²SCAN": {"bader_charge_without_and_with_the_hole_e": [2.45, 2.29], "species'_gain_of_bader_electrons_with_the_hole": 0.48, "correction_for_the_hole's_images_already_included_eV": 3.2}}, {"line": "F 1s", "atom": "F2", "which_is": "F in BF3, bonded to B, and to Zn of the surface", "atoms_like_it_with_itself": 2, "bond_lengths_ang": {"B": [1.44], "surface Zn": [2.18]}, "height_over_the_clean_face's_outermost_heavy_atom_ang": 0.8, "binding_energy_eV": {"r²SCAN": 689.34, "HSE06": 689.28, "PBEsol": 689.28}, "shifts": [{"from": "free BF3's F bonded to B", "eV": {"r²SCAN": -5.47, "HSE06": -5.53, "PBEsol": -5.5}, "initial-state_part_in_r²SCAN_eV": -3.17, "final-state_part_in_r²SCAN_eV": -2.3}], "in_r²SCAN": {"bader_charge_without_and_with_the_hole_e": [-0.85, -0.04], "species'_gain_of_bader_electrons_with_the_hole": 0.16, "correction_for_the_hole's_images_already_included_eV": 3.12}}, {"line": "F 1s", "atom": "F3", "which_is": "F in BF3, bonded to B", "atoms_like_it_with_itself": 1, "bond_lengths_ang": {"B": [1.36]}, "height_over_the_clean_face's_outermost_heavy_atom_ang": 2.5, "binding_energy_eV": {"r²SCAN": 689.18, "HSE06": 689.13, "PBEsol": 689.18}, "shifts": [{"from": "free BF3's F bonded to B", "eV": {"r²SCAN": -5.62, "HSE06": -5.68, "PBEsol": -5.61}, "initial-state_part_in_r²SCAN_eV": -4.05, "final-state_part_in_r²SCAN_eV": -1.57}], "in_r²SCAN": {"bader_charge_without_and_with_the_hole_e": [-0.84, 0.01], "species'_gain_of_bader_electrons_with_the_hole": 0.14, "correction_for_the_hole's_images_already_included_eV": 3.44}}, {"line": "Zn 2p3/2", "atom": "Zn4", "which_is": "surface Zn bonded to 4 O, and to F of the species", "atoms_like_it_with_itself": 1, "bond_lengths_ang": {"O": [1.98, 1.99, 2.05, 2.18], "species F": [2.18]}, "height_over_the_clean_face's_outermost_heavy_atom_ang": -1.2, "binding_energy_eV": {"r²SCAN": 1024.56, "HSE06": 1024.61, "PBEsol": 1024.48}, "shifts": [{"from": "the substrate's own line", "eV": {"r²SCAN": 0.49, "HSE06": 0.55, "PBEsol": 0.39}, "initial-state_part_in_r²SCAN_eV": 0.05, "final-state_part_in_r²SCAN_eV": 0.44}], "in_r²SCAN": {"bader_charge_without_and_with_the_hole_e": [1.35, 1.93], "correction_for_the_hole's_images_already_included_eV": 2.81}}, {"line": "O 1s", "atom": "O5", "which_is": "surface O bonded to H and Zn, and to B of the species", "atoms_like_it_with_itself": 1, "bond_lengths_ang": {"H": [1.04], "Zn": [1.99], "species B": [1.43]}, "hydrogen_bonds": ["donated to O, 1.49 Å from the H"], "height_over_the_clean_face's_outermost_heavy_atom_ang": 0.6, "binding_energy_eV": {"r²SCAN": 535.0, "HSE06": 534.96, "PBEsol": 535.02}, "shifts": [{"from": "the substrate's own line", "eV": {"r²SCAN": 1.72, "HSE06": 1.85, "PBEsol": 1.5}, "initial-state_part_in_r²SCAN_eV": 0.08, "final-state_part_in_r²SCAN_eV": 1.64}], "in_r²SCAN": {"bader_charge_without_and_with_the_hole_e": [-1.46, -0.85], "correction_for_the_hole's_images_already_included_eV": 3.08}}, {"line": "Zn 2p3/2", "atom": "Zn6", "which_is": "surface Zn bonded to 3 O, and to F of the species", "atoms_like_it_with_itself": 1, "bond_lengths_ang": {"O": [1.92, 1.93, 1.93], "species F": [2.09]}, "height_over_the_clean_face's_outermost_heavy_atom_ang": -1.5, "binding_energy_eV": {"r²SCAN": 1024.45, "HSE06": 1024.51, "PBEsol": 1024.42}, "shifts": [{"from": "the substrate's own line", "eV": {"r²SCAN": 0.38, "HSE06": 0.45, "PBEsol": 0.33}, "initial-state_part_in_r²SCAN_eV": 0.12, "final-state_part_in_r²SCAN_eV": 0.26}], "in_r²SCAN": {"bader_charge_without_and_with_the_hole_e": [1.29, 1.89], "correction_for_the_hole's_images_already_included_eV": 2.79}}, {"line": "Zn 2p3/2", "atom": "Zn7", "which_is": "surface Zn bonded to 4 O", "atoms_like_it_with_itself": 2, "bond_lengths_ang": {"O": [1.98, 1.98, 1.99, 2.0]}, "height_over_the_clean_face's_outermost_heavy_atom_ang": -1.3, "binding_energy_eV": {"r²SCAN": 1024.44, "HSE06": 1024.51, "PBEsol": 1024.4}, "shifts": [{"from": "the substrate's own line", "eV": {"r²SCAN": 0.37, "HSE06": 0.45, "PBEsol": 0.31}, "initial-state_part_in_r²SCAN_eV": 0.11, "final-state_part_in_r²SCAN_eV": 0.26}], "in_r²SCAN": {"bader_charge_without_and_with_the_hole_e": [1.3, 1.88], "range_of_the_like_atoms'_initial-state_shifts_from_this_one_eV": [0.0, 0.23], "correction_for_the_hole's_images_already_included_eV": 2.81}}], "agreement_of_the_functionals": {"shifts_whose_sign_they_agree_on": 7, "shifts_whose_sign_they_disagree_on": 0, "their_mean_span": "0.15 eV, or 5% of the shifts' mean size"}, "clean_face's_top_atoms'_binding_energies_in_r²SCAN_eV": ["O bonded to H and 3 Zn, 0.0 Å deep: 534.63", "Zn bonded to 5 O, 1.1 Å deep: 1024.53", "Zn bonded to 4 O, 1.4 Å deep: 1024.38", "O bonded to 4 Zn, 1.7 Å deep: 533.29", "O bonded to 4 Zn, 2.1 Å deep: 533.06"], "structure": {"about": "In Å, with z along the outward normal. The atoms with lines are numbered, and the rest of the species and the slab's nearest atoms follow.", "cell_ang": [[11.174, 0.0, 0.0], [-5.587, 9.677, 0.0], [0.0, 0.0, 24.0]], "atoms": ["B1 0.00 0.00 0.00", "F2 0.89 1.06 -0.39", "F3 -0.18 0.02 1.35", "Zn4 0.94 2.04 -2.34", "O5 0.49 -1.24 -0.53", "Zn6 -1.82 0.24 -2.64", "Zn7 0.99 -1.31 -2.45", "F -1.30 0.35 -0.62", "H -0.22 -1.99 -0.43", "O -3.71 0.25 -2.97", "O -0.84 1.81 -3.19", "O -0.86 -1.35 -3.16", "O 1.94 0.36 -2.95", "O 2.01 3.61 -2.94", "O 1.91 -3.02 -2.88", "O -0.12 3.58 -1.22", "O -1.26 -3.06 -0.58", "H -0.16 3.39 -0.27", "Zn -3.68 0.26 -4.96", "Zn -1.68 3.46 -2.53", "H -1.92 -2.93 0.09", "O -1.84 0.27 -5.72", "Zn -0.88 -1.34 -5.11", "Zn 1.93 0.30 -4.95", "Zn 1.93 -2.97 -4.93", "Zn -0.86 1.88 -5.14", "Zn 0.81 5.18 -2.29", "Zn 1.95 3.54 -4.93", "O 1.03 -1.34 -5.62", "Zn -1.84 -2.92 -2.42", "O 1.04 1.92 -5.64", "Zn 3.85 0.35 -2.54"]}, "run_times": ["the ground state of a slab in VASP, in PBEsol and then r²SCAN and then HSE06, with its answer to a field (118 atoms): 2,116 s on 16 vCPUs (AMD EPYC).", "a core hole of a slab in VASP, in PBEsol and then r²SCAN and then HSE06, 7 runs (118 atoms): 1,072 to 3,301 s each on 16 vCPUs (AMD EPYC, Intel Xeon)."]}